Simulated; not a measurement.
{"formula": "Li2NbBr6", "space_group": "R-3", "property": "magnetic ordering temperature, exchange couplings and magnons", "method": {"name": "r²SCAN+rVV10 fit to collinear orders' energies, with a classical Monte Carlo", "program": "The DFT code and UppASD 6.0.2", "known_error": "On insulators in our tests, it came within a quarter of the measured ordering temperature for 8 of 17, and was mostly too high."}, "notes": ["These values belong to the calculated collinear order, which may well not be the real one, and another order would have others.", "The couplings are from the energies of collinear orders, with the relaxed crystal held. 10 runs were made, in cells of up to 36 atoms. The k-meshes have 24 to 49 points. The order's distortion, which is averaged out of the structure, is left out of these runs too. It lowers the calculated order, so the model can understate that order's stability and its ordering temperature.", "The Curie–Weiss temperature is much rougher than an ordering temperature, and can have the wrong sign where couplings compete.", "With the same couplings, quantum spins S would have mean-field and Curie–Weiss temperatures (S + 1)/S times as large as these classical ones.", "The remaining notes are on the crystal's structure and ground state.", "Without a U, the gap in r²SCAN+rVV10 of a compound with moments on an open d shell can be several times too narrow.", "r²SCAN+rVV10 can choose the wrong magnetic order, or give one to a crystal that really has none."], "caution": "Some of these results are doubtful; see the notes after them.", "values": {"curie_temperature_K": null}, "structure": {"cell": {"a": 6.594, "c": 18.497}, "sites": [["Li", "6c", 0, 0, 0.3326], ["Nb", "3a", 0, 0, 0], ["Br", "18f", 0.0018, 0.3203, 0.0811]], "relaxed_in": "r²SCAN+rVV10", "starting_structure": "a calculated one, made by putting other elements into a structure from the Materials Project or the Crystallography Open Database and relaxing it with the learned potential PET-OMat"}, "ground_state": {"method": "r²SCAN+rVV10", "program": "dft", "energy_above_hull_meV_per_atom": 16, "magnetic_order": "ferromagnetic", "kind_of_order_is_decided_in_this_method": false}, "notes_on_the_results": {"notes": ["Those differ slightly, which adds to the error of any difference between the runs, and can by itself fail a check.", "The fit is too poor for any of the figures below to be given as a value. Such a misfit comes from couplings of more than two spins, from orbitals that are filled differently in different orders, or from longer couplings than could be fitted.", "They are fitted to E = −Σ J e·e over pairs of unit vectors, so a positive J favours parallel spins. There are 2 couplings, out to 7.2 Å, which take in those of longer bonds. Of the couplings, 1 is too small to tell from none, and taken as none. The fit misses the energies by 0.86 meV per spin, where those energies span 3.3 meV per spin. The spins are Nb 1.0 μB, by the orders' net moments.", "The chief couplings in meV, each with the first atom's number of such neighbours: Nb–Nb +0.35 (6 at 7.25 Å).", "All of one atom's couplings add up to: Nb +2.09 meV.", "In the model this order is stable against every small turn, so no spiral, canting or other order lies lower.", "In a classical Monte Carlo (UppASD) it orders at 5.8 K, against 8.1 K in mean field. The Curie–Weiss temperature is +8.1 K for these classical spins.", "Magnons, by UppASD's linear spin-wave theory without anisotropy: their band is 8.4 meV wide, and the stiffness D of ħω = Dq² is 26 meV Å², the geometric mean of three principal values that run from 15 to 79. That is an exchange stiffness A of 0.04 pJ/m.", "The remaining notes are on the crystal's structure and ground state.", "The magnetic order is undecided, since the lowest states are too close to rank with confidence.", "A distortion to a lower symmetry strains the crystal by up to 0.5% and shifts atoms by up to 0.02 Å, which is averaged out in the structure that is given."]}, "run_times": {"this_property": ["r²SCAN+rVV10 single point, 9 runs (spin-polarised): from 6 s (18 atoms, 49 k-points) to 75 s (36 atoms, 24 k-points) on 16 vCPUs, summing to 4.4 min.", "r²SCAN+rVV10 single point (18 atoms, 49 k-points, spin-polarised): 29 s on 16 vCPUs (Intel Xeon).", "UppASD, classical Heisenberg Monte Carlo temperature scan with the model's ground state and spin waves (1 spin and 3 couplings per cell, supercells of some thousands of spins): 19 s on 16 vCPUs (AMD EPYC).", "Together these used 83 vCPU-minutes."]}}